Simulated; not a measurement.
{"formula": "BaAc2ZnO5", "space_group": "I4/mcm", "property": "Bader charges", "method": {"name": "r²SCAN, with Bader's analysis of the density", "program": "our DFT code", "known_error": "In our tests on over 100 crystals, our DFT code's and VASP's mean charges of an element differed by 0.01 e in the median, and by about 0.3 e at most, in perchlorates, where our DFT code's match a calculation with all the electrons."}, "notes": ["Sites are numbered by element in the order of the structure's list, and are given only where an element's atoms differ by 0.05 e or more.", "A Bader charge is not an oxidation state: in a salt it's usually smaller, and in an alloy it also counts how the atoms share the space.", "Our own script averages the atoms' charges, and gives any maximum of the density on a bond between two like atoms of a non-metal or metalloid to those atoms.", "The values leave out spin–orbit coupling.", "The remaining notes are on the crystal's structure and ground state.", "The gap in r²SCAN is typically 20 to 30% too narrow, by our tests."], "values": {"mean_charges_e": {"Ba": 1.57, "Zn": 1.19, "Ac": 2.2, "O": -1.43}, "charges_of_unlike_sites_e": {"O1": -1.47, "O2": -1.42}, "mean_basin_volumes_Å3": {"Ba": 24.1, "Zn": 10.8, "Ac": 20.3, "O": 14.6}}, "structure": {"cell": {"a": 7.132, "c": 11.664}, "sites": [["Ba", "4a", 0, 0, 0.25], ["Zn", "4b", 0, 0.5, 0.25], ["Ac", "8h", 0.1738, 0.6738, 0], ["O", "4c", 0, 0, 0], ["O", "16l", 0.1437, 0.6437, 0.3635]], "relaxed_in": "r²SCAN", "starting_structure": "a calculated one from the Alexandria database"}, "ground_state": {"method": "r²SCAN", "program": "our DFT code", "energy_above_hull_meV_per_atom": 0, "magnetic_order": "none"}, "run_times": {"this_property": ["Our DFT code, r²SCAN single point with Bader charges (18 atoms, 128 k-points): 37 s on 4 vCPUs (Intel Xeon)."]}}